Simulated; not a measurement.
{"formula": "NH4La(SO4)2", "space_group": "P2_1/m", "property": "Seebeck coefficient against doping and temperature", "of": {"carriers": "electrons"}, "method": {"name": "Boltzmann equation at a constant relaxation time, on r²SCAN's bands with spin–orbit coupling", "program": "The DFT code and BoltzTraP2 26.3.1", "known_error": "In our only tests with gaps over 1 eV in r²SCAN, on three oxides and TiCoSb, whose gaps reach 2.2 eV, it fell short of all 14 measured coefficients, typically by a third. Our checks add no k-points between the lines that a note describes, so a value can occasionally be off by several times what they show, above all where many bands cross near an edge, as in a supercell."}, "notes": ["Each mass is that of one parabolic band with as many electrons and the same conductivity or Seebeck coefficient.", "While one sign of carrier conducts, the coefficient depends on how the relaxation time changes with energy, and not on its length. The second set of values has scattering in proportion to the density of states, which in doped crystals missed measurements by more, nearly always falling short, and sometimes had the wrong sign.", "Doping only moves the Fermi level in the static crystal's bands, which is crude at 10²¹ per cm³. Phonon drag and polarons are left out, and whether the crystal can be so doped or so heated isn't calculated.", "The remaining notes are on the crystal's structure and ground state.", "The gap in r²SCAN is typically 20 to 30% too narrow, by our tests."], "caution": "Some of these results are doubtful; see the notes after them.", "values": {"net_doping_per_cm3": [1e+18, 1e+19, 1e+20, 1e+21], "seebeck_coefficient_microvolt_per_K": {"300 K": [-835, -636, -437, -236], "600 K": [-872, -673, -475, -275], "900 K": [-901, -702, -504, -305]}, "seebeck_coefficient_with_scattering_by_density_of_states_microvolt_per_K": {"300 K": [-837, -638, -440, -239], "600 K": [-874, -675, -477, -277], "900 K": [-903, -705, -506, -307]}, "seebeck_coefficient_by_axis_microvolt_per_K": {"best conducting": {"300 K": [-826, -628, -429, -227], "600 K": [-863, -664, -466, -265], "900 K": [-894, -695, -497, -298]}, "second": {"300 K": [-915, -717, -518, -320], "600 K": [-919, -720, -522, -321], "900 K": [-928, -729, -530, -330]}, "third": {"300 K": [-908, -709, -511, -313], "600 K": [-921, -722, -524, -324], "900 K": [-935, -736, -538, -338]}}, "conductivity_over_relaxation_time_1e18_per_ohm_m_s": {"300 K": [0.00012, 0.0012, 0.012, 0.11], "600 K": [5.5e-05, 0.00055, 0.0055, 0.053], "900 K": [3.6e-05, 0.00036, 0.0036, 0.034]}, "conductivity_over_relaxation_time_by_axis_1e18_per_ohm_m_s": {"best conducting": {"300 K": [0.00032, 0.0032, 0.032, 0.3], "600 K": [0.00014, 0.0014, 0.014, 0.13], "900 K": [8.7e-05, 0.00087, 0.0086, 0.083]}, "second": {"300 K": [2.1e-05, 0.00021, 0.0021, 0.021], "600 K": [1.6e-05, 0.00016, 0.0016, 0.016], "900 K": [1.3e-05, 0.00013, 0.0013, 0.012]}, "third": {"300 K": [1.4e-05, 0.00014, 0.0014, 0.013], "600 K": [1e-05, 0.0001, 0.001, 0.01], "900 K": [8.2e-06, 8.2e-05, 0.00082, 0.0081]}}, "fermi_level_above_the_conduction_band_bottom_eV": {"300 K": [-0.23, -0.17, -0.11, -0.05], "600 K": [-0.49, -0.37, -0.25, -0.13], "900 K": [-0.75, -0.58, -0.4, -0.22]}, "conductivity_mass_in_electron_masses": {"300 K": [240, 240, 240, 250], "600 K": [510, 510, 510, 540], "900 K": [790, 790, 790, 820]}, "seebeck_mass_in_electron_masses": {"300 K": [14, 14, 14, 13], "600 K": [9.4, 9.4, 9.3, 9.0], "900 K": [7.8, 7.8, 7.8, 7.6]}, "highest_power_factor_over_relaxation_time_1e10_W_per_m_K2_s": {"300 K": 0.62, "600 K": 0.4, "900 K": 0.32}, "doping_at_that_power_factor_per_cm3": {"300 K": 1e+21, "600 K": 1e+21, "900 K": 1e+21}, "seebeck_coefficient_at_that_power_factor_microvolt_per_K": {"300 K": -236, "600 K": -275, "900 K": -305}, "gap_of_these_bands_eV": 5.26}, "structure": {"cell": {"a": 7.118, "b": 5.442, "c": 9.283, "beta": 98.46}, "sites": [["N", "2e", 0.1899, 0.25, 0.2043], ["H", "2e", 0.182, 0.25, 0.3134], ["H", "2e", 0.3306, 0.25, 0.1886], ["H", "4f", 0.1221, 0.0982, 0.1571], ["La", "2e", 0.2992, 0.25, 0.726], ["S", "2e", 0.6943, 0.25, 0.0702], ["S", "2e", 0.7768, 0.25, 0.5675], ["O", "2e", 0.566, 0.25, 0.9316], ["O", "2e", 0.5866, 0.25, 0.1972], ["O", "2e", 0.5962, 0.25, 0.6276], ["O", "2e", 0.9364, 0.25, 0.6894], ["O", "4f", 0.1852, 0.5268, 0.9178], ["O", "4f", 0.2127, 0.5267, 0.521]], "relaxed_in": "r²SCAN", "starting_structure": "a calculated one from the Materials Project"}, "ground_state": {"method": "r²SCAN", "program": "dft", "energy_above_hull_meV_per_atom": 0, "magnetic_order": "none"}, "notes_on_the_results": {"notes": ["The electrons are so heavy that they may hop rather than move in bands, which the calculation assumes.", "The bands have a gap of 5.26 eV, against a gap of 5.35 eV without spin–orbit coupling. r²SCAN puts empty f bands too low and filled ones too high, so these results would be unreliable if the narrow f bands of La lay near a band edge, which this calculation doesn't tell.", "Within 0.3 eV of their bottom, the conduction bands have minima at the zone-boundary point k = (0, 0, 0.5) (one valley), at the zone-boundary point k = (0.5, 0, 0) (one valley, 0.01 eV higher), at the zone-boundary point k = (0, 0, 0.5) (one valley, 0.04 eV higher), at the zone-boundary point k = (0, 0.5, 0.5) (one valley, 0.07 eV higher) and further off at other points. Here k is in the reciprocal axes of the conventional cell. Valleys with a barrier of under 15 meV between them count as one. Where two bands cross, the interpolation can make the crossing look like a valley.", "The sums count the calculated bands' states within 1.2 eV of the band edges, with BoltzTraP2's limit on the Fermi function's argument (fd._FD_XMAX) set to 60. For the second set, our script finds the mean squared velocity at each energy in bins of 0.005 meV, on up to eight randomly shifted k-meshes.", "BoltzTraP2 interpolated the bands from 210 k-points that symmetry leaves distinct, and misses further points near the edges by about 1 meV. The crystal's lattice planes lie up to 9.2 Å apart, so each k-point near a band edge was put on a line of 12 across the zone, at right angles to those planes. As a check, the sums were repeated with lines of half as many, and with a Fourier series that is smoother from one line to the next, each time with other random shifts. That changes the given tables of Seebeck coefficients and conductivities by 1% or less, with a coefficient's size taken as at least 86 μV/K and at most 500.", "The values without an axis are for grains of all orientations side by side. In so low a symmetry the axes are the conductivity's principal ones, which are found anew at each doping and temperature. It can conduct under 5% as well along the third as it does at best, so the coefficient there is of little use.", "The highest power factor is sought among the dopings of 10¹⁷ to 10²¹ per cm³ that give the coefficient the carriers' own sign, and leave the Fermi level within 0.5 eV of the gap. At 300, 600 and 900 K it is still rising at one of those limits."]}, "run_times": {"this_property": ["r²SCAN+SOC single point with band energies, 2 runs (32 atoms, 36 k-points): 39 s (bands at 39 k-points) and 47 s (bands at 45 k-points) on 16 vCPUs (AMD EPYC).", "r²SCAN+SOC single point with band energies (32 atoms, 36 k-points, bands at 168 k-points): 4.3 min on 16 vCPUs (Intel Xeon).", "BoltzTraP2, band interpolation and Boltzmann transport, 3 runs (32 atoms, 27 bands): from 32 s to 35 s (both of those: 210 irreducible k-points) on 4 vCPUs (Intel Xeon), summing to 1.7 min.", "BoltzTraP2, band interpolation and search for valleys (32 atoms, 27 bands, 48 irreducible k-points): 2 s on 4 vCPUs (AMD EPYC).", "Together these used 99 vCPU-minutes."]}}